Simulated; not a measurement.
{"material": "amorphous Ho₂O₃ on monolayer WSe₂", "family": "amorphous insulators on monolayer channels", "design": {"channel": "WSe2", "host": "Ho", "guest": null, "share": 0.4, "nitrogen": 0}, "what": "one periodic stack of amorphous Ho₂O₃ and monolayer WSe₂, with two interfaces", "formula": "Ho46W12H8O73Se24", "method": "A stack is periodic, with one perfect trigonal prismatic sheet of 12 formula units between the two faces of a film of the insulator. The film was melted and quenched alone by the learned potential PET-MAD, with every mass set to 25 u, and four hydrogens on each face, which extra anions balance (two H₂O in an oxide). Restraints kept it within 21 Å, the anions apart, and each hydrogen on an anion near its face. That potential, with D3's dispersion, laid the sheet on the film and set the stack's height. Then r²SCAN+rVV10 relaxed its atoms for up to about eight steps at Γ, and r²SCAN at one other k-point lined up the sheet and the film's middle by the potentials at their atoms. The insulator's edges are medians over 6 cells of the glass alone, which PET-MAD quenched and r²SCAN relaxed. They are from PBE0 with 1/ε∞ of exact exchange, in one snapshot of PET-MAD's zero-point and 300 K vibrations. The sheet is cut from the 2H crystal, as r²SCAN+rVV10 relaxes that. Its edges are the free sheet's in HSE06, each moved as spin–orbit coupling moves r²SCAN's. The code is our DFT code, but for the crystal, the spin–orbit shifts and the glass's ε∞, which are VASP's.", "check_against_measurements": {"summary": "This method failed its check, against 20 barriers for holes by photoemission on MoS₂ and WS₂ of one or more layers. A change of insulator was 1.31 eV off (root mean square), where 0.5 was allowed and predicting no change gives 1.28. The values were 1.0 eV off, and the worst, one each of TiO₂ and ZnO, 2.5 eV. Three changes of channel on silica were 0.95 eV off, against 0.57. Six conduction edges by internal photoemission were from 0.4 eV too low to 1.4 eV too high. These figures are from before hydrogen was tethered to the anions in the melt. The channel's gap, which the barrier for electrons subtracts, is unchecked, as are the density, the permittivity and the bonds.", "properties": {}}, "known_limit": "Where our DFT code holds a lanthanide's 4f shell in the core, it uses pslibrary's PAW files with an added f projector. That projector was set by agreement with VASP, so a repeat in VASP isn't wholly independent.", "caveats": ["The barriers rest on the dipoles of the film's faces, which the potential and the assumed amount of hydrogen set, and the standard errors leave that out. The potential feels no long-range field, and nothing keeps a film unpolarised. So a stack's barriers are for the film's middle, between faces whose own can differ by 2 eV. An insulator that is grown on a sheet may meet it quite differently, and its screening of the sheet's gap isn't included.", "A stack has a gap if r²SCAN gives it over 0.3 eV at its one k-point. The others are averaged in, and the mean is unsound if they are the majority.", "The learned potential treated Ho as Y. DFT has Ho with its 4f shell in the core, so the edges leave out any 4f levels.", "By our own rule, a cell is partly crystallised if its cations' strongest Bragg peak is over half a perfect crystal's. Glassy ones have 0.15 to 0.4 of it, and some lie between.", "The hybrid's gaps of these glasses can miss those of real films by about 2 eV either way. Silica's is 9.9 eV against a measured 8.9 (Afanas'ev and Stesmans, 2000).", "The quick quench leaves defects in some films, such as molecules of water, or silicon with under four anions."], "this_stack": {"electron_barrier_ev": 1.955, "hole_barrier_ev": 1.526, "r2scan_gap_at_one_k_point_ev": 2.163}, "mean_of_all_stacks": {"electron_barrier_ev": 2.471, "hole_barrier_ev": 1.01, "percent_with_a_gap": 100.0}, "partly_crystallised": false, "strongest_bragg_peak_of_the_cations": 0.464, "closest_pair_across_without_hydrogen": {"atoms": "Se–O", "angstrom": 2.91}, "hydrogens_on_no_anion": 0, "oxygens_with_two_or_more_hydrogens": 0, "quench_ps": 14.4, "structure_from_learned_potential": {"lattice_angstrom": [[11.424, 0.0, 0.0], [-5.712, 9.894, 0.0], [0.0, 0.0, 24.391]], "sites_fractional": [["W", 0.1932, 0.6687, 0.0675], ["Se", 0.8598, 0.335, 0.9988], ["Se", 0.8617, 0.3368, 0.1356], ["W", 0.3592, 0.0018, 0.068], ["Se", 0.0281, 0.6699, 0.9986], ["Se", 0.0268, 0.6707, 0.1344], ["W", 0.193, 0.1694, 0.067], ["Se", 0.8593, 0.8353, 0.9992], ["Se", 0.8611, 0.8367, 0.1358], ["W", 0.3605, 0.5041, 0.068], ["Se", 0.0266, 0.1687, 0.9986], ["Se", 0.0276, 0.1703, 0.1353], ["W", 0.5286, 0.8362, 0.0688], ["Se", 0.1944, 0.5029, 0.9989], ["Se", 0.1918, 0.5017, 0.1356], ["W", 0.5263, 0.3365, 0.0679], ["Se", 0.1937, 0.0027, 0.9993], ["Se", 0.1929, 0.0029, 0.1356], ["W", 0.6943, 0.6702, 0.068], ["Se", 0.3608, 0.3381, 0.9998], ["Se", 0.3583, 0.3361, 0.1354], ["W", 0.8609, 0.0028, 0.0672], ["Se", 0.528, 0.6703, 0.9998], ["Se", 0.5277, 0.6689, 0.1365], ["W", 0.6946, 0.1697, 0.0677], ["Se", 0.3627, 0.8358, 0.001], ["Se", 0.359, 0.8344, 0.1361], ["W", 0.8621, 0.5027, 0.0672], ["Se", 0.5257, 0.1689, 0.0003], ["Se", 0.5268, 0.1692, 0.1355], ["W", 0.0265, 0.8364, 0.0669], ["Se", 0.6944, 0.5026, 0.0008], ["Se", 0.6956, 0.5033, 0.1353], ["W", 0.0266, 0.3359, 0.0669], ["Se", 0.6938, 0.0021, 0.9995], ["Se", 0.6961, 0.0043, 0.136], ["Ho", 0.2125, 0.6446, 0.4071], ["Ho", 0.2637, 0.4379, 0.5256], ["O", 0.5816, 0.6817, 0.321], ["O", 0.9161, 0.8046, 0.6749], ["O", 0.0752, 0.7489, 0.7422], ["O", 0.6331, 0.3428, 0.5294], ["Ho", 0.6067, 0.1247, 0.5458], ["Ho", 0.2954, 0.2504, 0.3946], ["O", 0.8601, 0.1874, 0.3674], ["O", 0.4595, 0.037, 0.78], ["Ho", 0.0261, 0.1834, 0.3178], ["O", 0.4539, 0.3723, 0.6797], ["O", 0.4519, 0.3152, 0.7948], ["Ho", 0.5393, 0.5376, 0.7385], ["O", 0.7692, 0.9015, 0.6061], ["O", 0.9743, 0.3119, 0.2672], ["Ho", 0.215, 0.2885, 0.6575], ["O", 0.8775, 0.6935, 0.8614], ["O", 0.1594, 0.9746, 0.8181], ["Ho", 0.9781, 0.9266, 0.6011], ["O", 0.2743, 0.1904, 0.8895], ["Ho", 0.0802, 0.7411, 0.5227], ["O", 0.0776, 0.6147, 0.248], ["O", 0.9261, 0.8016, 0.524], ["Ho", 0.0207, 0.9772, 0.4549], ["O", 0.3386, 0.3274, 0.58], ["Ho", 0.0664, 0.0945, 0.8517], ["Ho", 0.0918, 0.7255, 0.8281], ["O", 0.3317, 0.5961, 0.463], ["O", 0.2597, 0.7869, 0.4795], ["O", 0.0364, 0.5087, 0.3577], ["O", 0.3323, 0.8295, 0.3605], ["O", 0.7504, 0.4417, 0.6363], ["O", 0.0836, 0.1026, 0.5453], ["Ho", 0.4298, 0.7539, 0.7683], ["Ho", 0.8121, 0.9418, 0.7014], ["O", 0.588, 0.6221, 0.577], ["Ho", 0.8093, 0.2851, 0.6811], ["Ho", 0.9122, 0.3566, 0.4255], ["O", 0.9117, 0.9459, 0.7802], ["Ho", 0.4386, 0.4946, 0.2815], ["Ho", 0.5724, 0.3004, 0.3227], ["Ho", 0.464, 0.7963, 0.3052], ["O", 0.9385, 0.5416, 0.4778], ["O", 0.3377, 0.6291, 0.5775], ["O", 0.5991, 0.7462, 0.709], ["O", 0.7456, 0.4093, 0.3843], ["Ho", 0.8896, 0.4951, 0.296], ["O", 0.1121, 0.36, 0.5993], ["O", 0.2859, 0.0512, 0.6929], ["Ho", 0.7531, 0.1297, 0.2804], ["O", 0.8851, 0.0069, 0.2627], ["O", 0.0657, 0.3457, 0.48], ["O", 0.517, 0.0038, 0.4685], ["O", 0.2408, 0.4581, 0.7071], ["O", 0.6691, 0.9454, 0.3367], ["O", 0.3931, 0.3893, 0.4622], ["O", 0.0401, 0.082, 0.6728], ["O", 0.2325, 0.3342, 0.3075], ["O", 0.448, 0.5836, 0.8041], ["O", 0.6174, 0.8919, 0.814], ["Ho", 0.9001, 0.6123, 0.6937], ["Ho", 0.6637, 0.0986, 0.798], ["O", 0.5164, 0.3695, 0.2468], ["Ho", 0.1033, 0.4525, 0.7814], ["O", 0.7386, 0.571, 0.7553], ["O", 0.3577, 0.7644, 0.6794], ["O", 0.2741, 0.8685, 0.8849], ["O", 0.1823, 0.9179, 0.5823], ["O", 0.5353, 0.9921, 0.2548], ["O", 0.2568, 0.0925, 0.4636], ["O", 0.9479, 0.4956, 0.8227], ["Ho", 0.5869, 0.3786, 0.4485], ["O", 0.8528, 0.6587, 0.3185], ["Ho", 0.1768, 0.5589, 0.6443], ["O", 0.2341, 0.6545, 0.8073], ["O", 0.7223, 0.2986, 0.2724], ["Ho", 0.4298, 0.7891, 0.5099], ["Ho", 0.3283, 0.9656, 0.4217], ["Ho", 0.4741, 0.2127, 0.7259], ["O", 0.0299, 0.6078, 0.5975], ["Ho", 0.7243, 0.7667, 0.5133], ["Ho", 0.7381, 0.4479, 0.8232], ["Ho", 0.533, 0.7578, 0.6264], ["O", 0.0807, 0.8194, 0.4297], ["O", 0.4612, 0.1425, 0.6012], ["Ho", 0.5572, 0.4227, 0.5995], ["Ho", 0.4917, 0.5966, 0.4115], ["O", 0.3275, 0.5873, 0.3524], ["Ho", 0.3411, 0.9341, 0.6385], ["O", 0.5071, 0.9214, 0.5852], ["O", 0.7802, 0.208, 0.4841], ["O", 0.845, 0.9998, 0.4873], ["Ho", 0.7899, 0.8164, 0.3208], ["O", 0.4376, 0.1703, 0.3831], ["Ho", 0.7596, 0.8211, 0.8407], ["Ho", 0.2878, 0.1309, 0.5489], ["O", 0.8794, 0.9745, 0.8928], ["Ho", 0.8754, 0.6554, 0.4103], ["Ho", 0.3619, 0.0792, 0.8531], ["Ho", 0.7092, 0.0129, 0.4268], ["Ho", 0.8527, 0.4351, 0.5587], ["Ho", 0.9417, 0.1867, 0.5396], ["O", 0.6292, 0.2204, 0.8667], ["O", 0.8421, 0.8323, 0.4033], ["Ho", 0.0892, 0.9432, 0.7324], ["O", 0.5952, 0.4987, 0.8777], ["O", 0.689, 0.2884, 0.751], ["O", 0.7724, 0.1024, 0.7221], ["O", 0.492, 0.4235, 0.3591], ["O", 0.5889, 0.7953, 0.4572], ["Ho", 0.3657, 0.3939, 0.8541], ["Ho", 0.1686, 0.4968, 0.2829], ["O", 0.9922, 0.4619, 0.7028], ["O", 0.0864, 0.1043, 0.3826], ["O", 0.3645, 0.6207, 0.2444], ["O", 0.1443, 0.3077, 0.8269], ["O", 0.8045, 0.2355, 0.5929], ["O", 0.6768, 0.5908, 0.455], ["H", 0.1181, 0.7106, 0.2436], ["H", 0.4907, 0.0076, 0.2246], ["H", 0.5536, 0.3573, 0.2135], ["H", 0.9152, 0.0099, 0.2255], ["H", 0.8809, 0.693, 0.9009], ["H", 0.3255, 0.826, 0.8945], ["H", 0.6296, 0.5281, 0.9142], ["H", 0.6574, 0.2242, 0.9042]]}, "structure_after_r2scan": {"lattice_angstrom": [[11.424, 0.0, 0.0], [-5.712, 9.894, 0.0], [0.0, 0.0, 24.391]], "sites_fractional": [["W", 0.2206, 0.6983, 0.0628], ["Se", 0.8863, 0.3655, 0.9941], ["Se", 0.8885, 0.3656, 0.1319], ["W", 0.3863, 0.032, 0.0632], ["Se", 0.0535, 0.6992, 0.9946], ["Se", 0.0546, 0.6998, 0.1309], ["W", 0.2202, 0.1985, 0.0621], ["Se", 0.887, 0.8644, 0.9951], ["Se", 0.888, 0.867, 0.1322], ["W", 0.3869, 0.5337, 0.0631], ["Se", 0.0532, 0.1976, 0.9934], ["Se", 0.0546, 0.1995, 0.1309], ["W", 0.5552, 0.8666, 0.0638], ["Se", 0.2207, 0.5327, 0.9937], ["Se", 0.219, 0.5312, 0.1314], ["W", 0.5533, 0.3665, 0.0633], ["Se", 0.2199, 0.0309, 0.9942], ["Se", 0.2208, 0.0337, 0.1317], ["W", 0.7207, 0.6996, 0.0643], ["Se", 0.3873, 0.3672, 0.9943], ["Se", 0.3849, 0.366, 0.131], ["W", 0.8875, 0.0322, 0.0626], ["Se", 0.5556, 0.7006, 0.9949], ["Se", 0.5529, 0.6989, 0.1325], ["W", 0.7212, 0.1996, 0.0634], ["Se", 0.3888, 0.8661, 0.995], ["Se", 0.3863, 0.8648, 0.1315], ["W", 0.8876, 0.5317, 0.0635], ["Se", 0.5534, 0.1995, 0.9952], ["Se", 0.5536, 0.199, 0.1317], ["W", 0.0543, 0.8665, 0.0635], ["Se", 0.7215, 0.5337, 0.9959], ["Se", 0.721, 0.5321, 0.1323], ["W", 0.0537, 0.3655, 0.0622], ["Se", 0.7208, 0.0327, 0.9945], ["Se", 0.7227, 0.0338, 0.1319], ["Ho", 0.2068, 0.6368, 0.413], ["Ho", 0.257, 0.4251, 0.5291], ["O", 0.5732, 0.6723, 0.3297], ["O", 0.9007, 0.8002, 0.6755], ["O", 0.1031, 0.7723, 0.7269], ["O", 0.6137, 0.3221, 0.534], ["Ho", 0.5951, 0.1106, 0.5552], ["Ho", 0.2914, 0.2392, 0.4015], ["O", 0.8596, 0.1772, 0.3751], ["O", 0.4313, 0.0173, 0.7467], ["Ho", 0.0225, 0.1683, 0.3254], ["O", 0.4644, 0.3972, 0.6765], ["O", 0.4212, 0.284, 0.7865], ["Ho", 0.5659, 0.5455, 0.7375], ["O", 0.7544, 0.8952, 0.6063], ["O", 0.9694, 0.291, 0.2739], ["Ho", 0.2062, 0.2735, 0.6605], ["O", 0.8642, 0.6967, 0.8519], ["O", 0.1411, 0.9682, 0.8105], ["Ho", 0.9579, 0.9188, 0.6019], ["O", 0.2629, 0.1788, 0.8845], ["Ho", 0.0761, 0.7334, 0.5307], ["O", 0.0518, 0.5819, 0.2486], ["O", 0.9202, 0.7908, 0.5285], ["Ho", 0.0223, 0.9721, 0.4629], ["O", 0.3344, 0.3156, 0.5831], ["Ho", 0.0549, 0.0894, 0.8479], ["Ho", 0.0946, 0.7295, 0.8152], ["O", 0.3234, 0.5865, 0.4683], ["O", 0.2522, 0.776, 0.4855], ["O", 0.0295, 0.502, 0.3626], ["O", 0.33, 0.8215, 0.3687], ["O", 0.7434, 0.4431, 0.6345], ["O", 0.0807, 0.0935, 0.5497], ["Ho", 0.4216, 0.7257, 0.7655], ["Ho", 0.7984, 0.9457, 0.6988], ["O", 0.5785, 0.6236, 0.5724], ["Ho", 0.8001, 0.2901, 0.6813], ["Ho", 0.9072, 0.3475, 0.4304], ["O", 0.9018, 0.9517, 0.7767], ["Ho", 0.4287, 0.4859, 0.2899], ["Ho", 0.5649, 0.2935, 0.3283], ["Ho", 0.4596, 0.7857, 0.3134], ["O", 0.9345, 0.5347, 0.4819], ["O", 0.3272, 0.6132, 0.5804], ["O", 0.5975, 0.7383, 0.708], ["O", 0.7379, 0.3998, 0.3897], ["Ho", 0.8789, 0.4897, 0.3046], ["O", 0.1062, 0.3472, 0.6013], ["O", 0.2553, 0.0951, 0.684], ["Ho", 0.7529, 0.1223, 0.2905], ["O", 0.8786, 0.9903, 0.2733], ["O", 0.0582, 0.3354, 0.484], ["O", 0.51, 0.9954, 0.477], ["O", 0.2224, 0.4413, 0.7097], ["O", 0.6627, 0.9365, 0.3471], ["O", 0.3881, 0.3838, 0.4667], ["O", 0.0097, 0.0774, 0.6699], ["O", 0.2257, 0.3235, 0.3163], ["O", 0.4676, 0.5808, 0.8045], ["O", 0.6008, 0.8851, 0.807], ["Ho", 0.912, 0.6182, 0.6848], ["Ho", 0.6228, 0.0774, 0.7839], ["O", 0.5191, 0.3744, 0.2529], ["Ho", 0.0911, 0.4412, 0.7809], ["O", 0.758, 0.5661, 0.7508], ["O", 0.349, 0.7411, 0.6813], ["O", 0.2774, 0.8746, 0.868], ["O", 0.1749, 0.9004, 0.594], ["O", 0.5472, 0.9696, 0.2565], ["O", 0.2605, 0.0869, 0.475], ["O", 0.9513, 0.5025, 0.8209], ["Ho", 0.5775, 0.3655, 0.4525], ["O", 0.8462, 0.6536, 0.3288], ["Ho", 0.1685, 0.5431, 0.6456], ["O", 0.2267, 0.6439, 0.8027], ["O", 0.7181, 0.2876, 0.2821], ["Ho", 0.4212, 0.7777, 0.5152], ["Ho", 0.3222, 0.9568, 0.4302], ["Ho", 0.4664, 0.2183, 0.7084], ["O", 0.0159, 0.5893, 0.6005], ["Ho", 0.7214, 0.7638, 0.5104], ["Ho", 0.7412, 0.4363, 0.8171], ["Ho", 0.5224, 0.7465, 0.6269], ["O", 0.0788, 0.8159, 0.4372], ["O", 0.4644, 0.1314, 0.6193], ["Ho", 0.5538, 0.4325, 0.5957], ["Ho", 0.48, 0.5838, 0.418], ["O", 0.3184, 0.5759, 0.3588], ["Ho", 0.33, 0.9187, 0.6585], ["O", 0.4875, 0.9065, 0.5923], ["O", 0.7737, 0.2056, 0.4906], ["O", 0.8411, 0.9955, 0.4927], ["Ho", 0.7801, 0.8089, 0.3337], ["O", 0.4307, 0.1599, 0.3885], ["Ho", 0.7509, 0.8252, 0.8346], ["Ho", 0.2808, 0.1128, 0.5621], ["O", 0.8683, 0.9708, 0.8892], ["Ho", 0.8724, 0.6483, 0.419], ["Ho", 0.3473, 0.0851, 0.8371], ["Ho", 0.7003, 0.008, 0.4348], ["Ho", 0.838, 0.4202, 0.5583], ["Ho", 0.937, 0.1817, 0.5445], ["O", 0.5943, 0.1883, 0.8543], ["O", 0.8346, 0.8205, 0.4163], ["Ho", 0.073, 0.9493, 0.7266], ["O", 0.5847, 0.451, 0.8712], ["O", 0.6712, 0.2825, 0.7483], ["O", 0.7595, 0.1043, 0.7186], ["O", 0.484, 0.413, 0.3657], ["O", 0.5791, 0.7887, 0.4595], ["Ho", 0.3594, 0.3792, 0.8459], ["Ho", 0.1557, 0.4824, 0.2905], ["O", 0.9843, 0.4602, 0.7045], ["O", 0.0854, 0.0892, 0.3895], ["O", 0.3531, 0.6078, 0.2521], ["O", 0.1389, 0.3019, 0.8251], ["O", 0.797, 0.2285, 0.5963], ["O", 0.6693, 0.5771, 0.4603], ["H", 0.0984, 0.6737, 0.2357], ["H", 0.5035, 0.9776, 0.2242], ["H", 0.5546, 0.3603, 0.2194], ["H", 0.899, 0.9819, 0.2356], ["H", 0.886, 0.7105, 0.8906], ["H", 0.3279, 0.8321, 0.8795], ["H", 0.6313, 0.5206, 0.8983], ["H", 0.6094, 0.1841, 0.893]]}, "definitions": "The barrier for holes is the channel's valence edge less the insulator's, and that for electrons is the insulator's conduction edge less the channel's. By our own rule, the glass's valence edge passes over one filled level for every 20 anions, which in oxides usually puts it 0.2 to 0.7 eV under the highest, and with nitrogen can put it further. Its conduction edge passes over up to as many empty levels that are spread over fewer than ten atoms.", "run_times": ["r²SCAN and HSE06 on the channel in our DFT code, 2 runs (3 to 12 atoms): 24 to 45 s each on 16 vCPUs (AMD EPYC, Intel Xeon).", "melt, quench and vibrations of the glass with PET-MAD, 6 runs (95 atoms): 888 to 1,069 s each on 4 vCPUs (Intel Xeon).", "r²SCAN relaxation of the glass in our DFT code, 6 runs (95 atoms): 86 to 418 s each on 16 vCPUs (AMD EPYC).", "levels of the glass in our DFT code, once with HSE06 and twice with dielectric-dependent PBE0, 6 runs (95 atoms): 182 to 625 s each on 16 vCPUs (AMD EPYC, Intel Xeon).", "melt and quench of the film with PET-MAD, 16 runs (127 atoms): 2,087 to 2,541 s each on 4 vCPUs (AMD EPYC).", "relaxation of the sheet on the film with PET-MAD and D3, 16 runs (163 atoms): 475 to 734 s each on 4 vCPUs (AMD EPYC).", "r²SCAN+rVV10 relaxation of the stack in our DFT code, 16 runs (163 atoms): 100 to 213 s each on 16 vCPUs (AMD EPYC, Intel Xeon)."]}